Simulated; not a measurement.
{"formula": "C17H14ClNO", "space_group": "P2_1", "property": "effective masses", "method": {"name": "r²SCAN+rVV10 without spin–orbit coupling or phonons, as the bare bands' conductivity masses, averaged over each edge's carriers at 300 K", "program": "The DFT code and BoltzTraP2 26.3.1"}, "notes": ["A carrier's mass is the harmonic mean over directions.", "The distance to the next band is the least at one k-point, among the states within 0.1 eV of the edge.", "A density-of-states mass gives the effective density of states at 300 K, and can lie under the conductivity mass where a band isn't parabolic.", "Values are capped at 50 mₑ. A heavier mass is only rough, and the interpolation's noise can make it far too light.", "Coordinates of k are in the reciprocal axes of the conventional cell.", "The remaining notes are on the crystal's structure and ground state.", "In a crystal of molecules, the gap in r²SCAN+rVV10 was typically 35 to 45% narrower than by G₀W₀ in our tests."], "values": {"electron_mass_mₑ": 7.1, "electron_masses_by_direction_mₑ": {"at 13° from a": 5.4, "along b": 6.7, "at 13° from the normal to the ab plane": 11}, "electron_density_of_states_mass_mₑ": 5.1, "effective_density_of_conduction_states_at_300_K_per_cm3": 2.9e+20, "conduction_bottom_at": "Γ", "distance_to_the_next_conduction_band_eV": 0.0, "hole_mass_mₑ": 4.6, "hole_masses_by_direction_mₑ": {"along a": 1.5, "along b": "over 50", "normal to the ab plane": "over 50"}, "hole_density_of_states_mass_mₑ": 7.6, "effective_density_of_valence_states_at_300_K_per_cm3": 5.2e+20, "valence_top_at": "zone-boundary point k = (0.5, 0, 0)", "distance_to_the_next_valence_band_eV": 0.0}, "structure": {"cell": {"a": 4.957, "b": 8.751, "c": 16.23, "beta": 94.89}, "sites": [["C", "2a", 0.025, 0.0089, 0.4223], ["C", "2a", 0.0495, 0.9906, 0.8482], ["C", "2a", 0.0486, 0.3946, 0.6344], ["C", "2a", 0.0664, 0.5, 0.0893], ["C", "2a", 0.0901, 0.8331, 0.7233], ["C", "2a", 0.1079, 0.522, 0.5059], ["C", "2a", 0.112, 0.4145, 0.9477], ["C", "2a", 0.1872, 0.9749, 0.7728], ["C", "2a", 0.1944, 0.51, 0.0146], ["C", "2a", 0.2362, 0.4225, 0.8746], ["C", "2a", 0.2602, 0.2951, 0.6205], ["C", "2a", 0.3186, 0.423, 0.4917], ["C", "2a", 0.3421, 0.1679, 0.6782], ["C", "2a", 0.3968, 0.3112, 0.5494], ["C", "2a", 0.4045, 0.6148, 0.006], ["C", "2a", 0.4424, 0.5281, 0.8678], ["C", "2a", 0.4724, 0.1248, 0.0673], ["H", "2a", 0.0523, 0.6393, 0.2948], ["H", "2a", 0.0492, 0.8328, 0.0462], ["H", "2a", 0.0577, 0.8835, 0.3103], ["H", "2a", 0.0475, 0.6099, 0.4611], ["H", "2a", 0.1239, 0.3457, 0.2976], ["H", "2a", 0.116, 0.7307, 0.7613], ["H", "2a", 0.188, 0.0869, 0.4112], ["H", "2a", 0.1747, 0.3466, 0.8237], ["H", "2a", 0.2069, 0.8208, 0.6696], ["H", "2a", 0.3104, 0.2057, 0.0741], ["H", "2a", 0.4057, 0.9665, 0.7891], ["H", "2a", 0.4217, 0.4349, 0.4357], ["H", "2a", 0.473, 0.6879, 0.0575], ["H", "2a", 0.4389, 0.7338, 0.4605], ["O", "2a", 0.425, 0.6153, 0.316], ["N", "2a", 0.1449, 0.1121, 0.7219], ["Cl", "2a", 0.4011, 0.0387, 0.2237]], "relaxed_in": "r²SCAN+rVV10", "starting_structure": "a measured one from the Crystallography Open Database"}, "ground_state": {"method": "r²SCAN+rVV10", "program": "dft", "energy_above_hull_meV_per_atom": 257, "magnetic_order": "none"}, "notes_on_the_results": {"notes": ["Holes, whose edge lies at the zone-boundary point k = (0.5, 0, 0): 1.54 mₑ along a, 200 along b and 1500 normal to the ab plane, with a harmonic mean of 4.58. Their density-of-states mass, with all bands and valleys, is 7.59 mₑ. At the edge's own wavevector, the next band lies 0.02 eV lower. Among the states within 0.1 eV of the edge, that vertical distance falls to zero."], "on_the_method": {"known_error": "We have no test on crystals of molecules or on bands as narrow as its electrons' and holes', whose masses depend strongly on the functional, and whose real carriers often hop as small polarons."}}, "run_times": {"this_property": ["r²SCAN+rVV10 single point with band energies, 5 runs (68 atoms, 16 k-points): from 66 s (bands at 30 k-points) to 2.9 min (bands at 320 k-points) on 16 vCPUs, summing to 9.2 min.", "BoltzTraP2, band interpolation and Boltzmann transport (68 atoms, 8 bands, 393 irreducible k-points): 6 s on 4 vCPUs (Intel Xeon).", "Together these used 2.5 vCPU-hours."]}}